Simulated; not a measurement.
{"formula": "Nd3Au3Sb4", "space_group": "I-43d", "property": "electric field gradients and quadrupole couplings", "method": {"name": "r²SCAN+rVV10", "program": "our DFT code", "known_error": "These runs use's own PAW data, which differ from the ground state's."}, "notes": ["The gradients are for atoms at rest. Vzz is the tensor's principal value of largest size. A coupling is the size of eQVzz/h, for the isotope's tabulated quadrupole moment Q (Stone, IAEA, INDC(NDS)-0833, 2021).", "Spin–orbit coupling is left out, which can move the gradients at and beside Au and Sb. In our tests it moved some heavy elements' by next to nothing, and Bi's in Bi₂Se₃ by over half.", "Any hyperfine field from the 4f moments of Nd is left out.", "The remaining notes are on the crystal's structure and ground state.", "Nd is calculated as trivalent, with its 4f electrons held in the core, so their moment and levels are left out. Its PAW file is pslibrary's, regenerated with an added f projector that was set by agreement with VASP.", "Without spin–orbit coupling, a narrow gap in r²SCAN+rVV10 of a compound of Sb, Te, Hg or Tl can be too wide as well as too narrow.", "With spin–orbit coupling a gap in r²SCAN+rVV10 is usually too narrow, so it needn't be nearer the real one than the gap without.", "The ground state's values with spin–orbit coupling are our DFT code's without it, plus the changes that VASP finds in r²SCAN, since our DFT code can't add it with our PAW files that hold 4f electrons in the core."], "caution": "The crystal's structure or ground state is in some doubt; see the notes after the results.", "values": {"sites": {"Nd": {"Vzz_1e21_V_per_m2": null}, "Au": {"Vzz_1e21_V_per_m2": -0.62, "asymmetry": 0.0, "Vzz_axis": "along ⟨100⟩", "isotope": "197Au", "quadrupole_coupling_size_MHz": 8.17, "highest_NQR_line_MHz": 4.09}, "Sb": {"Vzz_1e21_V_per_m2": -23.8, "asymmetry": 0.0, "isotope": "121Sb", "quadrupole_coupling_size_MHz": 312, "highest_NQR_line_MHz": 93.7}}}, "structure": {"cell": {"a": 10.028}, "sites": [["Nd", "12a", 0.375, 0, 0.25], ["Au", "12b", 0.875, 0, 0.25], ["Sb", "16c", 0.0857, 0.0857, 0.0857]], "relaxed_in": "r²SCAN+rVV10", "starting_structure": "a calculated one from the Open Quantum Materials Database"}, "ground_state": {"method": "r²SCAN+rVV10", "program": "our DFT code", "energy_above_hull_meV_per_atom": 0, "magnetic_order_without_4f_moments": "none"}, "notes_on_the_results": {"notes": ["In 10²¹ V/m², Vzz comes out as +4.96 (asymmetry 0.00) at Nd. That isn't given as a value, since the 4f electrons are frozen as a round shell, which leaves out their own gradient.", "Among the atoms of Au, Vzz lies along 3 different directions.", "By Löwdin's projections in our DFT code, Au's d orbitals hold 9.59 electrons, and dxy + dx²−y² − (dxz + dyz)/2 − dz² is +0.02, with z along the axis of Vzz. These counts move charge from anions to cations, so they compare only between sites with like neighbours, and to about 0.03 electron. A positive imbalance makes Vzz more positive, but uneven p orbitals, which aren't counted, often outweigh it.", "The gradient at Au is less sure than the known error says. Those of linear gold(I) were 11 to 38% too small, and those of square-planar gold(III) up to 1.9 mm/s off, most of all where the measured one is near zero.", "The remaining notes are on the crystal's structure and ground state.", "The ground state's band edges weren't searched for again with spin–orbit coupling, so its gap with that may be too wide."]}, "run_times": {"this_property": ["Our DFT code, r²SCAN+rVV10 single point with electric field gradients (20 atoms, 5×5×5 k-mesh): 47 s on 4 vCPUs (Intel Xeon).", "Our DFT code, r²SCAN+rVV10 single point (20 atoms, 5×5×5 k-mesh): 74 s on 4 vCPUs (AMD EPYC).", "Together these used 8.1 vCPU-minutes."]}}